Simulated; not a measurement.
{"material": "amorphous Lu₁O₁.₀₉N₀.₂₇ on 4H-SiC", "family": "amorphous insulators on GaN and silicon carbide", "design": {"channel": "4H-SiC", "host": "Lu", "guest": null, "share": 0.2, "nitrogen": 0.2}, "what": "one periodic stack of amorphous Lu₁O₁.₀₉N₀.₂₇ and 4H-SiC(0001), with two interfaces", "formula": "Lu41C120H24N13O54Si120", "method": "Quenched from the melt with the learned potential PET-MAD, and partly relaxed in r²SCAN with the channel's inner planes held. The barriers use this stack's line-up, HSE06 edges for the channel, and dielectric-dependent PBE0 edges for the vibrating glass. The channel is two mirrored halves, whose backs are capped with hydrogen and face each other across a gap.", "check_against_measurements": {"summary": "Barriers for holes were compared with 18 photoemission values from three groups, mostly of simple oxides on GaN. A change of insulator within one group's values was 0.63 eV off, against 1.03 eV for predicting no change, but among the metal oxides alone it was hardly better than predicting no change. Barriers for electrons failed the same check (1.6 eV off, no better than no change), and oxynitrides, the interface's own dipole and the other properties are unchecked.", "properties": {"barrier for holes": {"bar": "missed, with an error in a change of 0.63 eV, where 0.5 was allowed and predicting no change gives 1.03", "least_change_taken_as_resolved": "0.65 eV"}}, "failed": {"barrier for electrons": "an error in a change of 1.63 eV, against a bar of 0.50 and 1.60 for predicting no change"}}, "known_limit": "Against 12 measured cases on GaN and SiC, ten of this method's conduction edges were within about 0.8 eV, as often high as low. MgO's was about 3 eV too low, and that of an oxide of Al and Ti 1.5 eV too high. So a change in the barrier for electrons between insulators was no better than predicting none.", "caveats": ["By our own rule, a cell is partly crystallised if its cations' strongest Bragg peak is over half a perfect crystal's. Glassy ones have 0.15 to 0.4 of it, and some lie between.", "The hybrid's gaps of these glasses can miss those of real films by about 2 eV either way. Silica's is 9.9 eV against a measured 8.9 (Afanas'ev and Stesmans, 2000), and MgO's barriers on GaN are 2.3 eV for holes and 0.1 for electrons, against a measured 1.2 and 2.8 (Supardan and colleagues, 2019)."], "quench_ps": 13.8, "partly_crystallised": false, "strongest_bragg_peak_of_the_cations": 0.419, "barriers_ev": {"electrons": -0.087, "holes": 0.722}, "r2scan_gap_at_one_k_point_ev": 1.367, "largest_force_left_ev_angstrom": 0.662, "structure_from_learned_potential": {"lattice_angstrom": [[9.228, 5.328, 0.0], [-9.228, 5.328, 0.0], [0.0, 0.0, 44.733]], "sites_fractional": [["Si", 0.0035, 0.5028, 0.6148], ["Si", 0.1655, 0.8322, 0.6122], ["Si", 0.0027, 0.9999, 0.6126], ["Si", 0.1726, 0.3308, 0.6127], ["Si", 0.3345, 0.6635, 0.6142], ["Si", 0.3319, 0.1632, 0.6139], ["Si", 0.5034, 0.5038, 0.6106], ["Si", 0.6702, 0.8361, 0.6136], ["Si", 0.4982, 0.9972, 0.6128], ["Si", 0.6661, 0.3309, 0.6122], ["Si", 0.8315, 0.6619, 0.6134], ["Si", 0.8321, 0.1701, 0.6141], ["C", 0.1691, 0.6673, 0.599], ["C", 0.3334, 0.9996, 0.5989], ["C", 0.1684, 0.1633, 0.5984], ["C", 0.335, 0.4997, 0.598], ["C", 0.5018, 0.8325, 0.5994], ["C", 0.4989, 0.3317, 0.5993], ["C", 0.6705, 0.6705, 0.5985], ["C", 0.8356, 0.0033, 0.5999], ["C", 0.6652, 0.1648, 0.5988], ["C", 0.8331, 0.4976, 0.5991], ["C", 0.9974, 0.8306, 0.599], ["C", 0.0023, 0.3334, 0.6002], ["Si", 0.1671, 0.6665, 0.5568], ["Si", 0.3333, 0.0, 0.5565], ["Si", 0.1671, 0.166, 0.5563], ["Si", 0.3332, 0.5002, 0.5562], ["Si", 0.5001, 0.833, 0.5568], ["Si", 0.4993, 0.3325, 0.5565], ["Si", 0.6677, 0.6679, 0.5563], ["Si", 0.8337, 0.0009, 0.5569], ["Si", 0.6666, 0.1664, 0.5564], ["Si", 0.8335, 0.4997, 0.5567], ["Si", 0.9992, 0.8325, 0.5565], ["Si", 0.0003, 0.3334, 0.5572], ["C", 0.1667, 0.5, 0.5424], ["C", 0.3333, 0.8333, 0.5424], ["C", 0.1667, 1.0, 0.5424], ["C", 0.3333, 0.3333, 0.5424], ["C", 0.5, 0.6667, 0.5424], ["C", 0.5, 0.1667, 0.5424], ["C", 0.6667, 0.5, 0.5424], ["C", 0.8333, 0.8333, 0.5424], ["C", 0.6667, 1.0, 0.5424], ["C", 0.8333, 0.3333, 0.5424], ["C", 0.0, 0.6667, 0.5424], ["C", 0.0, 0.1667, 0.5424], ["Si", 0.1667, 0.5, 0.5], ["Si", 0.3333, 0.8333, 0.5], ["Si", 0.1667, 1.0, 0.5], ["Si", 0.3333, 0.3333, 0.5], ["Si", 0.5, 0.6667, 0.5], ["Si", 0.5, 0.1667, 0.5], ["Si", 0.6667, 0.5, 0.5], ["Si", 0.8333, 0.8333, 0.5], ["Si", 0.6667, 1.0, 0.5], ["Si", 0.8333, 0.3333, 0.5], ["Si", 0.0, 0.6667, 0.5], ["Si", 0.0, 0.1667, 0.5], ["C", 0.1667, 0.6667, 0.486], ["C", 0.3333, 0.0, 0.486], ["C", 0.1667, 0.1667, 0.486], ["C", 0.3333, 0.5, 0.486], ["C", 0.5, 0.8333, 0.486], ["C", 0.5, 0.3333, 0.486], ["C", 0.6667, 0.6667, 0.486], ["C", 0.8333, 0.0, 0.486], ["C", 0.6667, 0.1667, 0.486], ["C", 0.8333, 0.5, 0.486], ["C", 0.0, 0.8333, 0.486], ["C", 0.0, 0.3333, 0.486], ["Si", 0.1667, 0.6667, 0.4438], ["Si", 0.3333, 0.0, 0.4438], ["Si", 0.1667, 0.1667, 0.4438], ["Si", 0.3333, 0.5, 0.4438], ["Si", 0.5, 0.8333, 0.4438], ["Si", 0.5, 0.3333, 0.4438], ["Si", 0.6667, 0.6667, 0.4438], ["Si", 0.8333, 0.0, 0.4438], ["Si", 0.6667, 0.1667, 0.4438], ["Si", 0.8333, 0.5, 0.4438], ["Si", 0.0, 0.8333, 0.4438], ["Si", 0.0, 0.3333, 0.4438], ["C", 1.0, 0.5, 0.4298], ["C", 0.1667, 0.8333, 0.4298], ["C", 0.0, 0.0, 0.4298], ["C", 0.1667, 0.3333, 0.4298], ["C", 0.3333, 0.6667, 0.4298], ["C", 0.3333, 0.1667, 0.4298], ["C", 0.5, 0.5, 0.4298], ["C", 0.6667, 0.8333, 0.4298], ["C", 0.5, 1.0, 0.4298], ["C", 0.6667, 0.3333, 0.4298], ["C", 0.8333, 0.6667, 0.4298], ["C", 0.8333, 0.1667, 0.4298], ["Si", 1.0, 0.5, 0.3875], ["Si", 0.1667, 0.8333, 0.3875], ["Si", 0.0, 0.0, 0.3875], ["Si", 0.1667, 0.3333, 0.3875], ["Si", 0.3333, 0.6667, 0.3875], ["Si", 0.3333, 0.1667, 0.3875], ["Si", 0.5, 0.5, 0.3875], ["Si", 0.6667, 0.8333, 0.3875], ["Si", 0.5, 1.0, 0.3875], ["Si", 0.6667, 0.3333, 0.3875], ["Si", 0.8333, 0.6667, 0.3875], ["Si", 0.8333, 0.1667, 0.3875], ["C", 0.1667, 0.6667, 0.3734], ["C", 0.3333, 0.0, 0.3734], ["C", 0.1667, 0.1667, 0.3734], ["C", 0.3333, 0.5, 0.3734], ["C", 0.5, 0.8333, 0.3734], ["C", 0.5, 0.3333, 0.3734], ["C", 0.6667, 0.6667, 0.3734], ["C", 0.8333, 0.0, 0.3734], ["C", 0.6667, 0.1667, 0.3734], ["C", 0.8333, 0.5, 0.3734], ["C", 0.0, 0.8333, 0.3734], ["C", 0.0, 0.3333, 0.3734], ["H", 0.1667, 0.6667, 0.3495], ["H", 0.3333, 0.0, 0.3495], ["H", 0.1667, 0.1667, 0.3495], ["H", 0.3333, 0.5, 0.3495], ["H", 0.5, 0.8333, 0.3495], ["H", 0.5, 0.3333, 0.3495], ["H", 0.6667, 0.6667, 0.3495], ["H", 0.8333, 0.0, 0.3495], ["H", 0.6667, 0.1667, 0.3495], ["H", 0.8333, 0.5, 0.3495], ["H", 0.0, 0.8333, 0.3495], ["H", 0.0, 0.3333, 0.3495], ["Si", 0.9981, 0.5088, 0.9994], ["Si", 0.1683, 0.8402, 0.9992], ["Si", 0.9936, 0.0046, 0.0011], ["Si", 0.1646, 0.3401, 0.9999], ["Si", 0.328, 0.6666, 0.9961], ["Si", 0.3271, 0.1679, 0.0005], ["Si", 0.4992, 0.5045, 0.9978], ["Si", 0.6635, 0.839, 0.0007], ["Si", 0.5008, 0.0022, 0.9999], ["Si", 0.6628, 0.3358, 0.0077], ["Si", 0.8294, 0.6768, 0.9987], ["Si", 0.8363, 0.1761, 0.0007], ["C", 0.1651, 0.6716, 0.0133], ["C", 0.3349, 0.0051, 0.0138], ["C", 0.1632, 0.171, 0.0142], ["C", 0.3332, 0.5034, 0.0129], ["C", 0.4947, 0.8342, 0.0135], ["C", 0.4955, 0.3352, 0.0137], ["C", 0.6637, 0.6706, 0.0137], ["C", 0.8296, 0.0056, 0.015], ["C", 0.6656, 0.1696, 0.0146], ["C", 0.8297, 0.5062, 0.013], ["C", 0.999, 0.8378, 0.0135], ["C", 0.0008, 0.3429, 0.0143], ["Si", 0.1671, 0.6675, 0.0556], ["Si", 0.3333, 0.0001, 0.0561], ["Si", 0.1659, 0.1674, 0.0563], ["Si", 0.3336, 0.5014, 0.0554], ["Si", 0.4981, 0.8325, 0.0558], ["Si", 0.4985, 0.3337, 0.0569], ["Si", 0.6659, 0.6676, 0.0559], ["Si", 0.8328, 0.0008, 0.0567], ["Si", 0.6663, 0.1662, 0.0573], ["Si", 0.8337, 0.502, 0.0567], ["Si", 0.9998, 0.834, 0.056], ["Si", 0.0011, 0.3355, 0.0563], ["C", 0.1667, 0.5, 0.0702], ["C", 0.3333, 0.8333, 0.0702], ["C", 0.1667, 1.0, 0.0702], ["C", 0.3333, 0.3333, 0.0702], ["C", 0.5, 0.6667, 0.0702], ["C", 0.5, 0.1667, 0.0702], ["C", 0.6667, 0.5, 0.0702], ["C", 0.8333, 0.8333, 0.0702], ["C", 0.6667, 1.0, 0.0702], ["C", 0.8333, 0.3333, 0.0702], ["C", 0.0, 0.6667, 0.0702], ["C", 0.0, 0.1667, 0.0702], ["Si", 0.1667, 0.5, 0.1126], ["Si", 0.3333, 0.8333, 0.1126], ["Si", 0.1667, 1.0, 0.1126], ["Si", 0.3333, 0.3333, 0.1126], ["Si", 0.5, 0.6667, 0.1126], ["Si", 0.5, 0.1667, 0.1126], ["Si", 0.6667, 0.5, 0.1126], ["Si", 0.8333, 0.8333, 0.1126], ["Si", 0.6667, 1.0, 0.1126], ["Si", 0.8333, 0.3333, 0.1126], ["Si", 0.0, 0.6667, 0.1126], ["Si", 0.0, 0.1667, 0.1126], ["C", 0.1667, 0.6667, 0.1267], ["C", 0.3333, 0.0, 0.1267], ["C", 0.1667, 0.1667, 0.1267], ["C", 0.3333, 0.5, 0.1267], ["C", 0.5, 0.8333, 0.1267], ["C", 0.5, 0.3333, 0.1267], ["C", 0.6667, 0.6667, 0.1267], ["C", 0.8333, 0.0, 0.1267], ["C", 0.6667, 0.1667, 0.1267], ["C", 0.8333, 0.5, 0.1267], ["C", 0.0, 0.8333, 0.1267], ["C", 0.0, 0.3333, 0.1267], ["Si", 0.1667, 0.6667, 0.1689], ["Si", 0.3333, 0.0, 0.1689], ["Si", 0.1667, 0.1667, 0.1689], ["Si", 0.3333, 0.5, 0.1689], ["Si", 0.5, 0.8333, 0.1689], ["Si", 0.5, 0.3333, 0.1689], ["Si", 0.6667, 0.6667, 0.1689], ["Si", 0.8333, 0.0, 0.1689], ["Si", 0.6667, 0.1667, 0.1689], ["Si", 0.8333, 0.5, 0.1689], ["Si", 0.0, 0.8333, 0.1689], ["Si", 0.0, 0.3333, 0.1689], ["C", 1.0, 0.5, 0.1828], ["C", 0.1667, 0.8333, 0.1828], ["C", 0.0, 0.0, 0.1828], ["C", 0.1667, 0.3333, 0.1828], ["C", 0.3333, 0.6667, 0.1828], ["C", 0.3333, 0.1667, 0.1828], ["C", 0.5, 0.5, 0.1828], ["C", 0.6667, 0.8333, 0.1828], ["C", 0.5, 1.0, 0.1828], ["C", 0.6667, 0.3333, 0.1828], ["C", 0.8333, 0.6667, 0.1828], ["C", 0.8333, 0.1667, 0.1828], ["Si", 1.0, 0.5, 0.2251], ["Si", 0.1667, 0.8333, 0.2251], ["Si", 0.0, 0.0, 0.2251], ["Si", 0.1667, 0.3333, 0.2251], ["Si", 0.3333, 0.6667, 0.2251], ["Si", 0.3333, 0.1667, 0.2251], ["Si", 0.5, 0.5, 0.2251], ["Si", 0.6667, 0.8333, 0.2251], ["Si", 0.5, 1.0, 0.2251], ["Si", 0.6667, 0.3333, 0.2251], ["Si", 0.8333, 0.6667, 0.2251], ["Si", 0.8333, 0.1667, 0.2251], ["C", 0.1667, 0.6667, 0.2392], ["C", 0.3333, 0.0, 0.2392], ["C", 0.1667, 0.1667, 0.2392], ["C", 0.3333, 0.5, 0.2392], ["C", 0.5, 0.8333, 0.2392], ["C", 0.5, 0.3333, 0.2392], ["C", 0.6667, 0.6667, 0.2392], ["C", 0.8333, 0.0, 0.2392], ["C", 0.6667, 0.1667, 0.2392], ["C", 0.8333, 0.5, 0.2392], ["C", 0.0, 0.8333, 0.2392], ["C", 0.0, 0.3333, 0.2392], ["H", 0.1667, 0.6667, 0.2632], ["H", 0.3333, 0.0, 0.2632], ["H", 0.1667, 0.1667, 0.2632], ["H", 0.3333, 0.5, 0.2632], ["H", 0.5, 0.8333, 0.2632], ["H", 0.5, 0.3333, 0.2632], ["H", 0.6667, 0.6667, 0.2632], ["H", 0.8333, 0.0, 0.2632], ["H", 0.6667, 0.1667, 0.2632], ["H", 0.8333, 0.5, 0.2632], ["H", 0.0, 0.8333, 0.2632], ["H", 0.0, 0.3333, 0.2632], ["O", 0.98, 0.0121, 0.9649], ["Lu", 0.3187, 0.4458, 0.8666], ["Lu", 0.8436, 0.1597, 0.8672], ["O", 0.6001, 0.7441, 0.7241], ["O", 0.4859, 0.4889, 0.7675], ["O", 0.1754, 0.8466, 0.7095], ["Lu", 0.5593, 0.4703, 0.8136], ["O", 0.9905, 0.2616, 0.8306], ["Lu", 0.4917, 0.2188, 0.8705], ["N", 0.1481, 0.8287, 0.7734], ["O", 0.4751, 0.9476, 0.7106], ["O", 0.6657, 0.8477, 0.9645], ["N", 0.083, 0.6372, 0.8353], ["Lu", 0.0311, 0.9351, 0.7501], ["O", 0.406, 0.9007, 0.9056], ["O", 0.8255, 0.6493, 0.6506], ["O", 0.1639, 0.8431, 0.6489], ["Lu", 0.3121, 0.8174, 0.6768], ["N", 0.4129, 0.2049, 0.8051], ["O", 0.2711, 0.0151, 0.8659], ["O", 0.1804, 0.8575, 0.9629], ["O", 0.3792, 0.6668, 0.8617], ["O", 0.1614, 0.2457, 0.8923], ["Lu", 0.1971, 0.2324, 0.794], ["Lu", 0.7047, 0.6848, 0.8666], ["O", 0.6664, 0.9714, 0.7968], ["O", 0.2496, 0.6266, 0.7114], ["N", 0.5487, 0.2441, 0.9174], ["O", 0.7493, 0.0251, 0.9096], ["N", 0.8813, 0.632, 0.7182], ["Lu", 0.6289, 0.1353, 0.6836], ["O", 0.3325, 0.1637, 0.6518], ["Lu", 0.004, 0.7219, 0.9315], ["Lu", 0.8145, 0.8757, 0.9296], ["Lu", 0.4709, 0.2903, 0.7525], ["O", 0.314, 0.1649, 0.9639], ["O", 0.5086, 0.4911, 0.9624], ["Lu", 0.0835, 0.0373, 0.8698], ["O", 0.0078, 0.0006, 0.6499], ["Lu", 0.9884, 0.8018, 0.6805], ["Lu", 0.9336, 0.6415, 0.7994], ["O", 0.6129, 0.7035, 0.9097], ["O", 0.7678, 0.1013, 0.7174], ["O", 0.7017, 0.4598, 0.7756], ["Lu", 0.1439, 0.4568, 0.6765], ["O", 0.41, 0.7502, 0.769], ["Lu", 0.7093, 0.635, 0.7441], ["Lu", 0.9866, 0.2369, 0.7382], ["Lu", 0.1021, 0.4634, 0.809], ["O", 0.68, 0.8421, 0.6514], ["O", 0.419, 0.9275, 0.8281], ["Lu", 0.7707, 0.3498, 0.746], ["O", 0.6316, 0.7079, 0.8221], ["O", 0.0491, 0.9475, 0.9143], ["O", 0.6564, 0.3219, 0.6498], ["Lu", 0.2451, 0.9661, 0.8148], ["O", 0.8118, 0.1671, 0.6512], ["N", 0.315, 0.6525, 0.9585], ["N", 0.3399, 0.6563, 0.6525], ["O", 0.9887, 0.5246, 0.9627], ["Lu", 0.5862, 0.1229, 0.8088], ["O", 0.9065, 0.3364, 0.8988], ["O", 0.152, 0.3357, 0.9629], ["O", 0.8401, 0.1986, 0.9655], ["O", 0.9773, 0.086, 0.7719], ["O", 0.852, 0.9396, 0.8593], ["Lu", 0.2689, 0.7818, 0.8689], ["N", 0.0076, 0.511, 0.6526], ["Lu", 0.8485, 0.0204, 0.6785], ["O", 0.6822, 0.2156, 0.8518], ["O", 0.1667, 0.3906, 0.7658], ["Lu", 0.1709, 0.1357, 0.6885], ["Lu", 0.8328, 0.4759, 0.6799], ["O", 0.844, 0.7794, 0.7778], ["Lu", 0.1223, 0.4911, 0.934], ["N", 0.5123, 0.4373, 0.8696], ["Lu", 0.47, 0.7621, 0.815], ["Lu", 0.8431, 0.9359, 0.8089], ["Lu", 0.3707, 0.0314, 0.9348], ["Lu", 0.3602, 0.559, 0.7431], ["O", 0.3022, 0.4332, 0.8202], ["O", 0.0863, 0.0307, 0.8207], ["N", 0.9658, 0.9554, 0.7069], ["Lu", 0.3295, 0.9672, 0.743], ["O", 0.4109, 0.4553, 0.7042], ["O", 0.8305, 0.6899, 0.9622], ["O", 0.059, 0.241, 0.6967], ["O", 0.1084, 0.6387, 0.9022], ["Lu", 0.0776, 0.6387, 0.736], ["Lu", 0.6068, 0.9285, 0.7462], ["Lu", 0.9065, 0.5191, 0.8706], ["O", 0.4892, 0.9927, 0.6498], ["O", 0.9678, 0.484, 0.7754], ["Lu", 0.4959, 0.7979, 0.9311], ["O", 0.9491, 0.4091, 0.7156], ["N", 0.6153, 0.3148, 0.7101], ["Lu", 0.7278, 0.1952, 0.9284], ["O", 0.5714, 0.1342, 0.7609], ["N", 0.2568, 0.1303, 0.7391], ["O", 0.5246, 0.5187, 0.6472], ["O", 0.1936, 0.3252, 0.6484], ["Lu", 0.4893, 0.3489, 0.6752], ["Lu", 0.5142, 0.664, 0.6775], ["Lu", 0.1495, 0.1667, 0.938], ["O", 0.7791, 0.5647, 0.8355], ["O", 0.5181, 0.0117, 0.963], ["N", 0.8256, 0.6263, 0.8998], ["Lu", 0.6086, 0.4864, 0.9215]]}, "structure_after_r2scan": {"lattice_angstrom": [[9.228, 5.328, 0.0], [-9.228, 5.328, 0.0], [0.0, 0.0, 44.733]], "sites_fractional": [["Si", 0.0023, 0.4996, 0.6143], ["Si", 0.1671, 0.8303, 0.6119], ["Si", 0.0024, 0.997, 0.6122], ["Si", 0.17, 0.3274, 0.6124], ["Si", 0.3337, 0.6606, 0.6141], ["Si", 0.3311, 0.1607, 0.6127], ["Si", 0.502, 0.5009, 0.6102], ["Si", 0.6671, 0.8304, 0.6128], ["Si", 0.4991, 0.9961, 0.6125], ["Si", 0.6699, 0.3298, 0.6112], ["Si", 0.8324, 0.6606, 0.6137], ["Si", 0.8338, 0.165, 0.6139], ["C", 0.1689, 0.6649, 0.5988], ["C", 0.3341, 0.9977, 0.5985], ["C", 0.1674, 0.1615, 0.598], ["C", 0.3337, 0.4965, 0.5979], ["C", 0.5007, 0.8303, 0.5993], ["C", 0.5002, 0.3299, 0.5991], ["C", 0.6698, 0.6666, 0.5983], ["C", 0.8344, 0.9982, 0.5996], ["C", 0.6671, 0.1625, 0.5987], ["C", 0.8342, 0.4974, 0.5986], ["C", 0.9986, 0.8287, 0.599], ["C", 0.0015, 0.3304, 0.5997], ["Si", 0.1671, 0.6661, 0.5568], ["Si", 0.3333, 0.9996, 0.5563], ["Si", 0.1668, 0.1656, 0.5561], ["Si", 0.333, 0.4998, 0.5562], ["Si", 0.4998, 0.8325, 0.5568], ["Si", 0.4995, 0.3323, 0.5563], ["Si", 0.6677, 0.6673, 0.5562], ["Si", 0.8335, 0.9999, 0.5568], ["Si", 0.6671, 0.1658, 0.5564], ["Si", 0.8339, 0.4999, 0.5565], ["Si", 0.9993, 0.8319, 0.5566], ["Si", 1.0, 0.3329, 0.5571], ["C", 0.1667, 0.5, 0.5424], ["C", 0.3333, 0.8333, 0.5424], ["C", 0.1667, 1.0, 0.5424], ["C", 0.3333, 0.3333, 0.5424], ["C", 0.5, 0.6667, 0.5424], ["C", 0.5, 0.1667, 0.5424], ["C", 0.6667, 0.5, 0.5424], ["C", 0.8333, 0.8333, 0.5424], ["C", 0.6667, 1.0, 0.5424], ["C", 0.8333, 0.3333, 0.5424], ["C", 0.0, 0.6667, 0.5424], ["C", 0.0, 0.1667, 0.5424], ["Si", 0.1667, 0.5, 0.5], ["Si", 0.3333, 0.8333, 0.5], ["Si", 0.1667, 1.0, 0.5], ["Si", 0.3333, 0.3333, 0.5], ["Si", 0.5, 0.6667, 0.5], ["Si", 0.5, 0.1667, 0.5], ["Si", 0.6667, 0.5, 0.5], ["Si", 0.8333, 0.8333, 0.5], ["Si", 0.6667, 1.0, 0.5], ["Si", 0.8333, 0.3333, 0.5], ["Si", 0.0, 0.6667, 0.5], ["Si", 0.0, 0.1667, 0.5], ["C", 0.1667, 0.6667, 0.486], ["C", 0.3333, 0.0, 0.486], ["C", 0.1667, 0.1667, 0.486], ["C", 0.3333, 0.5, 0.486], ["C", 0.5, 0.8333, 0.486], ["C", 0.5, 0.3333, 0.486], ["C", 0.6667, 0.6667, 0.486], ["C", 0.8333, 0.0, 0.486], ["C", 0.6667, 0.1667, 0.486], ["C", 0.8333, 0.5, 0.486], ["C", 0.0, 0.8333, 0.486], ["C", 0.0, 0.3333, 0.486], ["Si", 0.1667, 0.6667, 0.4438], ["Si", 0.3333, 0.0, 0.4438], ["Si", 0.1667, 0.1667, 0.4438], ["Si", 0.3333, 0.5, 0.4438], ["Si", 0.5, 0.8333, 0.4438], ["Si", 0.5, 0.3333, 0.4438], ["Si", 0.6667, 0.6667, 0.4438], ["Si", 0.8333, 0.0, 0.4438], ["Si", 0.6667, 0.1667, 0.4438], ["Si", 0.8333, 0.5, 0.4438], ["Si", 0.0, 0.8333, 0.4438], ["Si", 0.0, 0.3333, 0.4438], ["C", 1.0, 0.5, 0.4298], ["C", 0.1667, 0.8333, 0.4298], ["C", 0.0, 0.0, 0.4298], ["C", 0.1667, 0.3333, 0.4298], ["C", 0.3333, 0.6667, 0.4298], ["C", 0.3333, 0.1667, 0.4298], ["C", 0.5, 0.5, 0.4298], ["C", 0.6667, 0.8333, 0.4298], ["C", 0.5, 1.0, 0.4298], ["C", 0.6667, 0.3333, 0.4298], ["C", 0.8333, 0.6667, 0.4298], ["C", 0.8333, 0.1667, 0.4298], ["Si", 1.0, 0.5, 0.3875], ["Si", 0.1667, 0.8333, 0.3875], ["Si", 0.0, 0.0, 0.3875], ["Si", 0.1667, 0.3333, 0.3875], ["Si", 0.3333, 0.6667, 0.3875], ["Si", 0.3333, 0.1667, 0.3875], ["Si", 0.5, 0.5, 0.3875], ["Si", 0.6667, 0.8333, 0.3875], ["Si", 0.5, 1.0, 0.3875], ["Si", 0.6667, 0.3333, 0.3875], ["Si", 0.8333, 0.6667, 0.3875], ["Si", 0.8333, 0.1667, 0.3875], ["C", 0.1667, 0.6667, 0.3734], ["C", 0.3333, 0.0, 0.3734], ["C", 0.1667, 0.1667, 0.3734], ["C", 0.3333, 0.5, 0.3734], ["C", 0.5, 0.8333, 0.3734], ["C", 0.5, 0.3333, 0.3734], ["C", 0.6667, 0.6667, 0.3734], ["C", 0.8333, 0.0, 0.3734], ["C", 0.6667, 0.1667, 0.3734], ["C", 0.8333, 0.5, 0.3734], ["C", 0.0, 0.8333, 0.3734], ["C", 0.0, 0.3333, 0.3734], ["H", 0.1667, 0.6667, 0.3495], ["H", 0.3333, 0.0, 0.3495], ["H", 0.1667, 0.1667, 0.3495], ["H", 0.3333, 0.5, 0.3495], ["H", 0.5, 0.8333, 0.3495], ["H", 0.5, 0.3333, 0.3495], ["H", 0.6667, 0.6667, 0.3495], ["H", 0.8333, 0.0, 0.3495], ["H", 0.6667, 0.1667, 0.3495], ["H", 0.8333, 0.5, 0.3495], ["H", 0.0, 0.8333, 0.3495], ["H", 0.0, 0.3333, 0.3495], ["Si", 0.9974, 0.5054, 0.9997], ["Si", 0.1677, 0.8369, 0.9993], ["Si", 0.992, 0.0001, 0.0009], ["Si", 0.1647, 0.3352, 0.9999], ["Si", 0.3261, 0.6607, 0.9957], ["Si", 0.3271, 0.1643, 0.0], ["Si", 0.5001, 0.5009, 0.9974], ["Si", 0.6632, 0.8349, 0.0004], ["Si", 0.5005, 0.9986, 0.9997], ["Si", 0.6629, 0.3333, 0.0076], ["Si", 0.8297, 0.6735, 0.9988], ["Si", 0.8364, 0.1737, 0.0005], ["C", 0.1649, 0.6687, 0.0133], ["C", 0.3349, 0.0022, 0.0137], ["C", 0.1625, 0.1669, 0.014], ["C", 0.3333, 0.4996, 0.0127], ["C", 0.4945, 0.8306, 0.0131], ["C", 0.4952, 0.3321, 0.0137], ["C", 0.6638, 0.6677, 0.0137], ["C", 0.8289, 0.0029, 0.0148], ["C", 0.6653, 0.167, 0.0144], ["C", 0.8296, 0.5036, 0.0133], ["C", 0.9989, 0.8352, 0.0136], ["C", 0.001, 0.3399, 0.0142], ["Si", 0.1672, 0.6669, 0.0555], ["Si", 0.3333, 0.9996, 0.056], ["Si", 0.1657, 0.1665, 0.0561], ["Si", 0.3337, 0.5007, 0.0552], ["Si", 0.4978, 0.8317, 0.0555], ["Si", 0.4984, 0.333, 0.0568], ["Si", 0.6658, 0.667, 0.0558], ["Si", 0.8326, 0.0004, 0.0564], ["Si", 0.6661, 0.1658, 0.0571], ["Si", 0.8334, 0.5014, 0.0568], ["Si", 0.9996, 0.8336, 0.0559], ["Si", 0.0013, 0.335, 0.0562], ["C", 0.1667, 0.5, 0.0702], ["C", 0.3333, 0.8333, 0.0702], ["C", 0.1667, 1.0, 0.0702], ["C", 0.3333, 0.3333, 0.0702], ["C", 0.5, 0.6667, 0.0702], ["C", 0.5, 0.1667, 0.0702], ["C", 0.6667, 0.5, 0.0702], ["C", 0.8333, 0.8333, 0.0702], ["C", 0.6667, 1.0, 0.0702], ["C", 0.8333, 0.3333, 0.0702], ["C", 0.0, 0.6667, 0.0702], ["C", 0.0, 0.1667, 0.0702], ["Si", 0.1667, 0.5, 0.1126], ["Si", 0.3333, 0.8333, 0.1126], ["Si", 0.1667, 1.0, 0.1126], ["Si", 0.3333, 0.3333, 0.1126], ["Si", 0.5, 0.6667, 0.1126], ["Si", 0.5, 0.1667, 0.1126], ["Si", 0.6667, 0.5, 0.1126], ["Si", 0.8333, 0.8333, 0.1126], ["Si", 0.6667, 1.0, 0.1126], ["Si", 0.8333, 0.3333, 0.1126], ["Si", 0.0, 0.6667, 0.1126], ["Si", 0.0, 0.1667, 0.1126], ["C", 0.1667, 0.6667, 0.1267], ["C", 0.3333, 0.0, 0.1267], ["C", 0.1667, 0.1667, 0.1267], ["C", 0.3333, 0.5, 0.1267], ["C", 0.5, 0.8333, 0.1267], ["C", 0.5, 0.3333, 0.1267], ["C", 0.6667, 0.6667, 0.1267], ["C", 0.8333, 0.0, 0.1267], ["C", 0.6667, 0.1667, 0.1267], ["C", 0.8333, 0.5, 0.1267], ["C", 0.0, 0.8333, 0.1267], ["C", 0.0, 0.3333, 0.1267], ["Si", 0.1667, 0.6667, 0.1689], ["Si", 0.3333, 0.0, 0.1689], ["Si", 0.1667, 0.1667, 0.1689], ["Si", 0.3333, 0.5, 0.1689], ["Si", 0.5, 0.8333, 0.1689], ["Si", 0.5, 0.3333, 0.1689], ["Si", 0.6667, 0.6667, 0.1689], ["Si", 0.8333, 0.0, 0.1689], ["Si", 0.6667, 0.1667, 0.1689], ["Si", 0.8333, 0.5, 0.1689], ["Si", 0.0, 0.8333, 0.1689], ["Si", 0.0, 0.3333, 0.1689], ["C", 1.0, 0.5, 0.1828], ["C", 0.1667, 0.8333, 0.1828], ["C", 0.0, 0.0, 0.1828], ["C", 0.1667, 0.3333, 0.1828], ["C", 0.3333, 0.6667, 0.1828], ["C", 0.3333, 0.1667, 0.1828], ["C", 0.5, 0.5, 0.1828], ["C", 0.6667, 0.8333, 0.1828], ["C", 0.5, 1.0, 0.1828], ["C", 0.6667, 0.3333, 0.1828], ["C", 0.8333, 0.6667, 0.1828], ["C", 0.8333, 0.1667, 0.1828], ["Si", 1.0, 0.5, 0.2251], ["Si", 0.1667, 0.8333, 0.2251], ["Si", 0.0, 0.0, 0.2251], ["Si", 0.1667, 0.3333, 0.2251], ["Si", 0.3333, 0.6667, 0.2251], ["Si", 0.3333, 0.1667, 0.2251], ["Si", 0.5, 0.5, 0.2251], ["Si", 0.6667, 0.8333, 0.2251], ["Si", 0.5, 1.0, 0.2251], ["Si", 0.6667, 0.3333, 0.2251], ["Si", 0.8333, 0.6667, 0.2251], ["Si", 0.8333, 0.1667, 0.2251], ["C", 0.1667, 0.6667, 0.2392], ["C", 0.3333, 0.0, 0.2392], ["C", 0.1667, 0.1667, 0.2392], ["C", 0.3333, 0.5, 0.2392], ["C", 0.5, 0.8333, 0.2392], ["C", 0.5, 0.3333, 0.2392], ["C", 0.6667, 0.6667, 0.2392], ["C", 0.8333, 0.0, 0.2392], ["C", 0.6667, 0.1667, 0.2392], ["C", 0.8333, 0.5, 0.2392], ["C", 0.0, 0.8333, 0.2392], ["C", 0.0, 0.3333, 0.2392], ["H", 0.1667, 0.6667, 0.2632], ["H", 0.3333, 0.0, 0.2632], ["H", 0.1667, 0.1667, 0.2632], ["H", 0.3333, 0.5, 0.2632], ["H", 0.5, 0.8333, 0.2632], ["H", 0.5, 0.3333, 0.2632], ["H", 0.6667, 0.6667, 0.2632], ["H", 0.8333, 0.0, 0.2632], ["H", 0.6667, 0.1667, 0.2632], ["H", 0.8333, 0.5, 0.2632], ["H", 0.0, 0.8333, 0.2632], ["H", 0.0, 0.3333, 0.2632], ["O", 0.9752, 0.0021, 0.9646], ["Lu", 0.3165, 0.431, 0.8679], ["Lu", 0.8442, 0.1389, 0.8708], ["O", 0.6197, 0.7469, 0.7212], ["O", 0.4199, 0.4341, 0.7756], ["O", 0.1874, 0.8464, 0.7106], ["Lu", 0.5739, 0.4465, 0.8131], ["O", 0.8889, 0.1926, 0.8223], ["Lu", 0.4923, 0.203, 0.8695], ["N", 0.1713, 0.8338, 0.774], ["O", 0.486, 0.9459, 0.7101], ["O", 0.6646, 0.8369, 0.9641], ["N", 0.0819, 0.6024, 0.8367], ["Lu", 0.0534, 0.9374, 0.7499], ["O", 0.4036, 0.8845, 0.9058], ["O", 0.8295, 0.6512, 0.6509], ["O", 0.1706, 0.8405, 0.6485], ["Lu", 0.32, 0.8194, 0.6771], ["N", 0.4516, 0.1954, 0.8111], ["O", 0.2722, 0.9924, 0.8658], ["O", 0.1791, 0.8512, 0.963], ["O", 0.3858, 0.6516, 0.86], ["O", 0.1479, 0.2282, 0.8917], ["Lu", 0.2221, 0.2374, 0.7915], ["Lu", 0.7016, 0.6713, 0.8652], ["O", 0.6666, 0.9369, 0.7945], ["O", 0.258, 0.621, 0.7109], ["N", 0.5441, 0.2316, 0.9172], ["O", 0.7437, 0.0042, 0.9104], ["N", 0.8967, 0.64, 0.7176], ["Lu", 0.6418, 0.1309, 0.6834], ["O", 0.3313, 0.1609, 0.6503], ["Lu", 0.0061, 0.7087, 0.9319], ["Lu", 0.8129, 0.8515, 0.93], ["Lu", 0.4729, 0.3247, 0.7412], ["O", 0.3132, 0.1574, 0.9634], ["O", 0.5118, 0.4858, 0.962], ["Lu", 0.0903, 0.0236, 0.87], ["O", 0.0063, 0.9953, 0.6493], ["Lu", 0.0016, 0.8027, 0.6808], ["Lu", 0.967, 0.6593, 0.8035], ["O", 0.6067, 0.6857, 0.9087], ["O", 0.7766, 0.0857, 0.7146], ["O", 0.6769, 0.463, 0.7677], ["Lu", 0.1407, 0.4554, 0.676], ["O", 0.4172, 0.7351, 0.767], ["Lu", 0.7414, 0.6598, 0.7434], ["Lu", 0.9831, 0.2268, 0.7376], ["Lu", 0.056, 0.4122, 0.8102], ["O", 0.6683, 0.8245, 0.6505], ["O", 0.4343, 0.9117, 0.8285], ["Lu", 0.765, 0.3446, 0.7478], ["O", 0.6223, 0.6726, 0.8205], ["O", 0.0544, 0.935, 0.9145], ["O", 0.6674, 0.3217, 0.6485], ["Lu", 0.277, 0.9768, 0.8163], ["O", 0.8189, 0.1524, 0.6511], ["N", 0.3092, 0.6426, 0.958], ["N", 0.3363, 0.6504, 0.6523], ["O", 0.9859, 0.5188, 0.963], ["Lu", 0.6228, 0.1083, 0.8122], ["O", 0.9081, 0.321, 0.9006], ["O", 0.1518, 0.3258, 0.9629], ["O", 0.8406, 0.1977, 0.9651], ["O", 0.0043, 0.0931, 0.7711], ["O", 0.8605, 0.928, 0.8583], ["Lu", 0.2719, 0.7618, 0.8686], ["N", 0.0011, 0.5025, 0.6519], ["Lu", 0.8354, 0.9892, 0.6777], ["O", 0.682, 0.1926, 0.8578], ["O", 0.1478, 0.3919, 0.7669], ["Lu", 0.1759, 0.1374, 0.688], ["Lu", 0.8373, 0.475, 0.6816], ["O", 0.868, 0.7908, 0.7786], ["Lu", 0.1135, 0.4743, 0.9351], ["N", 0.5122, 0.4223, 0.868], ["Lu", 0.4736, 0.7426, 0.8134], ["Lu", 0.8693, 0.959, 0.8087], ["Lu", 0.3645, 0.0171, 0.9343], ["Lu", 0.3458, 0.5413, 0.7447], ["O", 0.2217, 0.3677, 0.8265], ["O", 0.1077, 0.0341, 0.8204], ["N", 0.9785, 0.9604, 0.7069], ["Lu", 0.3548, 0.9804, 0.744], ["O", 0.443, 0.4502, 0.7077], ["O", 0.8335, 0.6856, 0.9623], ["O", 0.1127, 0.2743, 0.7029], ["O", 0.1073, 0.623, 0.9022], ["Lu", 0.0878, 0.6387, 0.7377], ["Lu", 0.6138, 0.9195, 0.7462], ["Lu", 0.9044, 0.5008, 0.8723], ["O", 0.4924, 0.9935, 0.6495], ["O", 0.9533, 0.4902, 0.7765], ["Lu", 0.4952, 0.7842, 0.9312], ["O", 0.9466, 0.4031, 0.7164], ["N", 0.624, 0.3047, 0.7077], ["Lu", 0.7156, 0.1741, 0.9288], ["O", 0.6077, 0.1242, 0.7625], ["N", 0.2739, 0.1297, 0.7372], ["O", 0.5165, 0.5117, 0.6469], ["O", 0.182, 0.3172, 0.6483], ["Lu", 0.5009, 0.3402, 0.6711], ["Lu", 0.5077, 0.6523, 0.6782], ["Lu", 0.1445, 0.1535, 0.9382], ["O", 0.789, 0.5505, 0.8347], ["O", 0.5176, 0.0059, 0.9626], ["N", 0.8247, 0.6163, 0.8997], ["Lu", 0.604, 0.4704, 0.9205]]}, "definitions": "The barrier for holes is the channel's valence edge less the insulator's, and that for electrons is the insulator's conduction edge less the channel's. By our own rule, the glass's valence edge passes over one filled level for every 20 anions, which in oxides usually puts it 0.2 to 0.7 eV under the highest, and with nitrogen can put it further. Its conduction edge passes over up to as many empty levels that are spread over fewer than ten atoms.", "run_times": ["r²SCAN and HSE06 on the channel's crystal (8 atoms): 8 s on 16 vCPUs (Intel Xeon).", "melt, quench and vibrations of the glass with PET-MAD, 6 runs (104 atoms): 1,142 to 2,724 s each on 4 vCPUs (AMD EPYC, Intel Xeon).", "r²SCAN relaxation of the glass in the DFT code, 6 runs (104 atoms): 261 to 567 s each on 16 vCPUs (AMD EPYC, Intel Xeon).", "levels of the glass in the DFT code, once with HSE06 and twice with dielectric-dependent PBE0, 6 runs (104 atoms): 663 to 1,160 s each on 16 vCPUs (AMD EPYC, Intel Xeon).", "melt and quench of the insulator on the channel with PET-MAD, 10 runs (276 atoms): 730 to 1,706 s each on 16 vCPUs (AMD EPYC, Intel Xeon).", "r²SCAN relaxation of the stack in the DFT code, 10 runs (372 atoms): 313 to 603 s each on 16 vCPUs (AMD EPYC, Intel Xeon)."]}